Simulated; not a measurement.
{"material": "amorphous SiO₂/largely crystalline HfO₂ with an oxide layer of 75% Ti and 25% Lu", "family": "dipole layers between amorphous silica and largely crystalline hafnia", "design": {"dopant": "Ti", "codopant": "Lu", "share": 25}, "added_cations_1e14_per_cm2": {"Lu": 1.81, "Ti": 5.44}, "method": "Learned potentials made this structure. NEP89 quenched the two films, and PET-MAD relaxed them, and then, with every mass set to 25 u, melted the middle of the stack at 5000 K, held it at 3200 K for 4.5 ps, cooled it to 1400 K in 9 ps and then to 100 K, and relaxed it. r²SCAN at 500 eV (PAW, Γ point, dipole correction) then relaxed it for up to 12 steps, towards 0.12 eV/Å. Atoms tagged 0 stayed where the potentials put them, and those tagged 2 moved as one body. The undoped stacks' and crystalline oxides' values were calculated beforehand in the DFT code, with the same PAW files. A threshold shift is the vacuum step of a blank, which is the same stack with a layer of HfO₂, less this stack's.", "check_against_measurements": "This method missed its check: for six elements, differences between mean shifts were 0.32 V off, where 0.25 was allowed and predicting no change gives 0.44. That supports a large change's direction, and not its size. The other quantities are unchecked. No measured shift was compared for Lu. Measured with Ti alone, in other stacks: about +0.25 V for 1 nm of its oxide (Maeng et al., Applied Physics Letters 96, 082905, 2010).", "limits": "There is no silicon channel, gate metal or fixed charge, and the layer was put at the interface by hand. The potentials have no explicit long-range electrostatics. PET-MAD's energies favour large dipoles more than r²SCAN's do, so it probably exaggerates differences between layers. The slab's free faces can set its gap. The melt's height is fixed by an assumed volume for each oxide, which the added thickness mostly repeats.", "note": "This is one small glass. Its step scatters from glass to glass by 0.6 to 1.2 V, depending on the layer, so only the mean of many is a prediction. A state's shares are as the DFT code divides it among the atoms, and another division would give other shares.", "zero_of_the_shifts": "The blank only adds HfO₂ to HfO₂, which should shift nothing, yet its vacuum step lies 0.26 ± 0.05 V from that of the stack with no layer, for an unknown cause. So the zero of these shifts is unsure by about that much, and those from the blank were mostly more negative than the measured ones. This layer's mean shift is negative from the blank and positive from the stack with no layer, so the calculation doesn't show which way it moves a threshold.", "threshold_shift_of_all_cells_V": {"mean": -0.099, "standard_error": 0.064, "cells": 126, "mean_from_the_stack_with_no_layer": 0.167}, "r2SCAN": {"vacuum_step_hafnia_less_silica_eV": -2.183, "slab_gap_eV": 3.076, "highest_filled_state_shares": {"O": 0.9, "Si": 0.03, "Hf": 0.0, "Lu": 0.07, "Ti": 0.0}, "lowest_empty_state_shares": {"O": 0.19, "Si": 0.01, "Hf": 0.01, "Lu": 0.0, "Ti": 0.79}, "threshold_shift_V": 1.093, "largest_force_left_eV_per_angstrom": 0.119, "dopants": {"Lu": {"effective_coordination_number": 4.21, "oxygen_bond_angstrom": 2.155, "share_of_its_oxygens_on_Si": 1.0, "share_of_its_oxygens_on_Hf": 0.12}, "Ti": {"effective_coordination_number": 4.18, "oxygen_bond_angstrom": 1.857, "share_of_its_oxygens_on_Si": 0.23, "share_of_its_oxygens_on_Hf": 0.64}}, "Si_O_Si_bridges": 42, "oxygens_on_one_Si": 12, "O_O_bonds": 0}, "structure_from_the_learned_potentials": {"cell_angstrom": [10.5, 10.5, 29.0], "elements": "O O O Si O O Si Si O O O O O O Si O O Si Si O O O Si O O Si Si Si Si O O O Si Si O O O O O O O O O Si O Si O O O O O O Si Si Si O Si O Si O Si O O Si O Si Si O O O O O O O Hf Hf O O O Hf O O O Hf O Hf Hf O O O O Hf O Hf O O Hf O Hf O Hf O O Hf O Hf O O O O O O Hf O O O O Hf Hf Hf O O O O O Hf O Hf O O O Hf Hf Hf O O Hf O Hf O O O O O O Lu Ti O O O Ti Ti O O Lu Ti O Ti O Ti O O O O O O O", "tags": "01010100010011000111100111110000001010000111001100110011100000001111001121211112211112222111111121111222212212222111221122211112121121122122112111111111111111111111111", "positions_angstrom": [[1.491, 1.993, 8.811], [2.374, 4.031, 10.198], [9.067, 2.102, 5.305], [6.574, 9.14, 10.51], [9.126, 8.83, 7.463], [1.989, 6.213, 11.652], [10.117, 4.784, 8.187], [3.852, 3.66, 6.474], [1.049, 8.034, 7.529], [5.718, 8.605, 9.261], [8.272, 7.332, 5.462], [5.706, 0.946, 8.032], [7.112, 2.074, 9.939], [0.458, 10.128, 8.828], [5.2, 6.271, 7.089], [8.322, 10.027, 5.267], [3.523, 3.583, 8.034], [0.697, 0.918, 9.765], [2.026, 4.583, 11.633], [0.509, 4.134, 12.082], [9.377, 8.909, 12.352], [2.605, 4.09, 5.562], [10.39, 8.672, 8.465], [1.472, 0.391, 11.163], [7.487, 7.892, 11.037], [7.282, 2.644, 11.447], [8.083, 1.672, 14.282], [9.673, 4.73, 11.321], [1.323, 4.971, 5.936], [8.034, 4.657, 5.659], [4.728, 7.453, 6.083], [4.507, 6.543, 8.536], [7.152, 0.854, 8.783], [3.943, 8.838, 6.379], [3.51, 8.033, 10.549], [4.949, 4.838, 6.384], [10.066, 4.757, 9.759], [9.481, 3.463, 7.483], [6.614, 1.457, 5.586], [8.233, 0.871, 7.564], [0.058, 4.29, 5.197], [7.602, 10.123, 9.724], [3.28, 4.106, 12.606], [4.26, 8.006, 9.114], [1.112, 4.947, 7.564], [1.286, 8.006, 5.917], [9.83, 1.393, 10.486], [5.852, 3.106, 12.095], [4.82, 10.1, 5.952], [6.773, 6.34, 7.35], [8.319, 3.89, 11.513], [9.966, 7.946, 9.855], [9.26, 3.594, 5.866], [5.319, 1.043, 6.442], [2.866, 2.78, 9.278], [9.428, 6.262, 11.777], [4.514, 3.007, 13.038], [9.29, 6.03, 7.547], [9.034, 8.709, 5.838], [0.013, 8.662, 5.189], [8.076, 6.075, 6.466], [2.578, 8.879, 5.528], [1.52, 6.485, 5.439], [8.101, 0.973, 5.941], [8.912, 2.937, 14.779], [3.079, 7.371, 11.991], [9.088, 7.727, 11.206], [8.945, 8.445, 15.599], [3.565, 8.89, 7.958], [4.25, 2.17, 6.046], [3.775, 1.759, 10.101], [7.963, 1.6, 12.603], [6.957, 5.47, 23.105], [8.807, 5.675, 17.779], [4.245, 5.707, 23.205], [3.312, 5.246, 18.928], [6.688, 1.615, 15.122], [2.319, 1.022, 19.423], [6.588, 9.557, 14.459], [4.361, 1.805, 23.244], [8.269, 0.356, 23.247], [10.384, 8.584, 17.699], [1.355, 0.737, 17.055], [9.064, 8.83, 19.321], [6.673, 0.013, 19.653], [7.026, 7.398, 22.418], [1.462, 3.663, 21.636], [5.323, 7.42, 23.638], [0.042, 3.588, 23.224], [9.831, 0.248, 19.153], [0.591, 3.712, 17.143], [8.965, 3.638, 16.672], [1.938, 6.738, 14.905], [10.016, 10.2, 16.404], [8.246, 1.543, 20.924], [9.818, 5.38, 15.528], [9.619, 9.178, 23.04], [1.921, 6.074, 17.625], [8.095, 1.383, 18.842], [7.658, 7.004, 14.004], [0.663, 2.08, 18.603], [8.085, 8.156, 23.811], [8.372, 6.28, 21.274], [9.235, 5.207, 22.798], [5.752, 2.054, 21.811], [5.599, 8.63, 19.446], [2.775, 2.214, 22.163], [4.955, 5.494, 21.39], [3.678, 8.888, 15.722], [2.39, 5.12, 22.642], [3.039, 0.096, 23.404], [8.544, 9.111, 21.329], [6.447, 3.976, 21.656], [4.605, 6.981, 18.584], [3.437, 9.592, 21.099], [2.042, 3.831, 19.664], [10.318, 6.867, 23.284], [4.234, 9.034, 22.874], [6.166, 10.371, 16.205], [3.116, 0.203, 17.805], [4.692, 3.755, 23.719], [5.553, 0.115, 23.364], [8.08, 3.394, 22.703], [9.081, 0.347, 14.448], [10.383, 7.448, 19.925], [8.922, 5.15, 19.631], [7.183, 4.273, 19.92], [9.446, 1.899, 22.581], [7.112, 4.68, 16.019], [0.267, 0.45, 23.192], [7.856, 10.296, 17.293], [5.594, 3.268, 16.438], [6.889, 0.214, 21.739], [8.015, 6.495, 15.91], [3.94, 1.54, 13.126], [2.938, 7.448, 23.1], [1.748, 0.318, 21.671], [7.337, 7.849, 19.17], [1.354, 6.925, 21.893], [5.859, 8.869, 21.471], [0.424, 1.92, 21.03], [10.497, 5.079, 21.143], [0.896, 8.894, 22.007], [9.546, 1.656, 17.139], [2.466, 8.873, 18.34], [10.094, 0.437, 12.298], [1.059, 5.175, 16.056], [4.963, 9.509, 17.778], [7.18, 2.673, 17.576], [2.308, 6.703, 20.098], [3.523, 5.407, 14.39], [1.306, 7.592, 18.62], [6.388, 7.726, 16.486], [2.182, 4.281, 15.012], [3.685, 0.254, 11.536], [8.108, 8.713, 14.0], [9.427, 3.212, 19.066], [4.658, 7.567, 16.758], [4.362, 6.01, 15.865], [2.242, 8.509, 14.622], [0.895, 9.587, 14.996], [2.573, 8.729, 12.771], [4.802, 3.764, 14.489], [4.438, 4.054, 17.842], [5.621, 9.856, 11.551], [4.07, 6.646, 13.051], [4.664, 1.31, 16.77]]}, "structure_after_r2SCAN": {"cell_angstrom": [10.5, 10.5, 29.0], "elements": "O O O Si O O Si Si O O O O O O Si O O Si Si O O O Si O O Si Si Si Si O O O Si Si O O O O O O O O O Si O Si O O O O O O Si Si Si O Si O Si O Si O O Si O Si Si O O O O O O O Hf Hf O O O Hf O O O Hf O Hf Hf O O O O Hf O Hf O O Hf O Hf O Hf O O Hf O Hf O O O O O O Hf O O O O Hf Hf Hf O O O O O Hf O Hf O O O Hf Hf Hf O O Hf O Hf O O O O O O Lu Ti O O O Ti Ti O O Lu Ti O Ti O Ti O O O O O O O", "tags": "01010100010011000111100111110000001010000111001100110011100000001111001121211112211112222111111121111222212212222111221122211112121121122122112111111111111111111111111", "positions_angstrom": [[1.491, 1.993, 8.811], [2.313, 4.09, 10.152], [9.067, 2.102, 5.305], [6.596, 9.138, 10.482], [9.126, 8.83, 7.463], [1.999, 6.283, 11.644], [10.117, 4.784, 8.187], [3.852, 3.66, 6.474], [1.049, 8.034, 7.529], [5.783, 8.572, 9.219], [8.272, 7.332, 5.462], [5.706, 0.946, 8.032], [7.146, 2.121, 9.88], [0.438, 10.132, 8.841], [5.2, 6.271, 7.089], [8.322, 10.027, 5.267], [3.523, 3.583, 8.034], [0.709, 0.922, 9.757], [2.025, 4.649, 11.594], [0.525, 4.192, 12.087], [9.46, 8.976, 12.299], [2.605, 4.09, 5.562], [10.39, 8.672, 8.465], [1.538, 0.4, 11.122], [7.53, 7.932, 11.054], [7.303, 2.712, 11.373], [8.145, 1.845, 14.158], [9.689, 4.783, 11.319], [1.323, 4.971, 5.936], [8.034, 4.657, 5.659], [4.728, 7.453, 6.083], [4.507, 6.543, 8.536], [7.152, 0.854, 8.783], [3.943, 8.838, 6.379], [3.532, 8.072, 10.494], [4.949, 4.838, 6.384], [10.075, 4.795, 9.76], [9.481, 3.463, 7.483], [6.614, 1.457, 5.586], [8.233, 0.871, 7.564], [0.058, 4.29, 5.197], [7.618, 10.149, 9.738], [3.325, 4.186, 12.507], [4.303, 8.019, 9.083], [1.112, 4.947, 7.564], [1.286, 8.006, 5.917], [9.889, 1.436, 10.529], [5.862, 3.17, 12.001], [4.82, 10.1, 5.952], [6.773, 6.34, 7.35], [8.311, 3.977, 11.482], [9.993, 7.921, 9.842], [9.26, 3.594, 5.866], [5.319, 1.043, 6.442], [2.84, 2.822, 9.274], [9.472, 6.312, 11.803], [4.538, 3.097, 12.953], [9.29, 6.03, 7.547], [9.034, 8.709, 5.838], [0.013, 8.662, 5.189], [8.076, 6.075, 6.466], [2.578, 8.879, 5.528], [1.52, 6.485, 5.439], [8.101, 0.973, 5.941], [8.986, 3.118, 14.612], [3.108, 7.439, 11.924], [9.132, 7.763, 11.201], [9.024, 8.6, 15.444], [3.565, 8.89, 7.958], [4.25, 2.17, 6.046], [3.782, 1.855, 10.123], [7.97, 1.675, 12.517], [7.097, 5.686, 22.917], [8.949, 5.881, 17.604], [4.385, 5.923, 23.017], [3.417, 5.458, 18.746], [6.76, 1.814, 15.006], [2.442, 1.232, 19.247], [6.655, 9.756, 14.335], [4.502, 2.02, 23.056], [8.409, 0.572, 23.059], [10.49, 8.777, 17.51], [1.452, 0.938, 16.885], [9.172, 9.042, 19.136], [6.806, 0.212, 19.463], [7.167, 7.614, 22.23], [1.603, 3.879, 21.448], [5.464, 7.636, 23.45], [0.183, 3.803, 23.036], [9.957, 0.451, 18.972], [0.675, 3.925, 16.954], [9.055, 3.83, 16.495], [1.988, 6.968, 14.832], [10.1, 10.408, 16.241], [8.377, 1.76, 20.742], [9.877, 5.575, 15.325], [9.76, 9.394, 22.852], [2.001, 6.256, 17.465], [8.216, 1.588, 18.671], [7.663, 7.162, 13.889], [0.774, 2.29, 18.429], [8.226, 8.372, 23.623], [8.512, 6.496, 21.086], [9.376, 5.423, 22.61], [5.892, 2.27, 21.623], [5.713, 8.836, 19.267], [2.916, 2.43, 21.975], [5.096, 5.71, 21.202], [3.765, 9.108, 15.556], [2.531, 5.336, 22.454], [3.18, 0.312, 23.216], [8.684, 9.327, 21.142], [6.587, 4.192, 21.468], [4.708, 7.191, 18.413], [3.579, 9.805, 20.905], [2.153, 4.039, 19.473], [10.459, 7.083, 23.096], [4.375, 9.25, 22.686], [6.261, 10.573, 16.07], [3.22, 0.418, 17.623], [4.833, 3.97, 23.531], [5.693, 0.331, 23.176], [8.22, 3.61, 22.515], [9.131, 0.526, 14.373], [10.5, 7.668, 19.744], [9.06, 5.354, 19.453], [7.317, 4.497, 19.736], [9.587, 2.115, 22.393], [7.198, 4.863, 15.878], [0.408, 0.666, 23.004], [7.982, 10.482, 17.124], [5.695, 3.452, 16.308], [7.029, 0.43, 21.551], [8.085, 6.678, 15.774], [3.958, 1.633, 13.107], [3.078, 7.664, 22.912], [1.889, 0.534, 21.483], [7.45, 8.046, 19.001], [1.495, 7.141, 21.705], [6.0, 9.084, 21.283], [0.556, 2.139, 20.847], [10.641, 5.298, 20.957], [1.037, 9.11, 21.819], [9.653, 1.862, 16.974], [2.574, 9.06, 18.11], [10.23, 0.492, 12.334], [1.103, 5.402, 15.879], [5.066, 9.72, 17.616], [7.287, 2.862, 17.425], [2.431, 6.924, 19.91], [3.635, 5.531, 14.278], [1.405, 7.794, 18.436], [6.465, 7.923, 16.344], [2.224, 4.488, 14.835], [3.724, 0.314, 11.512], [8.141, 8.856, 13.87], [9.552, 3.421, 18.893], [4.737, 7.77, 16.591], [4.444, 6.176, 15.754], [2.296, 8.713, 14.521], [0.946, 9.855, 14.76], [2.62, 8.813, 12.681], [4.861, 3.902, 14.377], [4.546, 4.244, 17.701], [5.616, 9.844, 11.504], [4.151, 6.742, 12.945], [4.754, 1.52, 16.629]]}, "run_times": ["melt and quench of 2 cells with the learned potential PET-MAD, 64 runs (167 atoms): 2,076 to 5,847 s each on 4 vCPUs (AMD EPYC, Intel Xeon).", "r²SCAN relaxation, 128 runs (167 atoms): 122 to 1,165 s each on 16 vCPUs (AMD EPYC, Intel Xeon).", "HSE06 single point, 4 runs (167 atoms): 754 to 1,381 s each on 16 vCPUs (Intel Xeon)."]}